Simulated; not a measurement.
{"material": "amorphous SiO₂/largely crystalline HfO₂ with an oxide layer of 50% Nd and 50% W", "family": "dipole layers between amorphous silica and largely crystalline hafnia", "design": {"dopant": "W", "codopant": "Nd", "share": 50}, "added_cations_1e14_per_cm2": {"Nd": 3.63, "W": 3.63}, "method": "Learned potentials made this structure. NEP89 quenched the two films, and PET-MAD relaxed them, and then, with every mass set to 25 u, melted the middle of the stack at 5000 K, held it at 3200 K for 4.5 ps, cooled it to 1400 K in 9 ps and then to 100 K, and relaxed it. r²SCAN in our DFT code at 500 eV (PAW, Γ point, dipole correction) then relaxed it for up to 12 steps, towards 0.12 eV/Å. Atoms tagged 0 stayed where the potentials put them, and those tagged 2 moved as one body. The undoped stacks' and crystalline oxides' values were calculated beforehand in our DFT code, with the same PAW files. A threshold shift is the vacuum step of a blank, which is the same stack with a layer of HfO₂, less this stack's. The learned potential is poor for open 4f shells, so it melted La in place of Nd, and only the DFT relaxation tells the two apart. There Nd is trivalent, with its 4f electrons held in the core, so their levels are left out of the gap.", "check_against_measurements": "This method missed its check: for six elements, differences between mean shifts were 0.32 V off, where 0.25 was allowed and predicting no change gives 0.44. That supports a large change's direction, and not its size. The other quantities are unchecked. No measured shift was compared for Nd. No measured shift was compared for W.", "limits": "There is no silicon channel, gate metal or fixed charge, and the layer was put at the interface by hand. The potentials have no explicit long-range electrostatics. PET-MAD's energies favour large dipoles more than r²SCAN's do, so it probably exaggerates differences between layers. The slab's free faces can set its gap. The melt's height is fixed by an assumed volume for each oxide, which the added thickness mostly repeats.", "note": "This is one small glass. Its step scatters from glass to glass by 0.6 to 1.2 V, depending on the layer, so only the mean of many is a prediction. A state's shares are as our DFT code divides it among the atoms, and another division would give other shares.", "caution": "Some of these results are doubtful; see the notes after them.", "zero_of_the_shifts": "The blank only adds HfO₂ to HfO₂, which should shift nothing, yet its vacuum step lies 0.26 ± 0.05 V from that of the stack with no layer, for an unknown cause. So the zero of these shifts is unsure by about that much, and those from the blank were mostly more negative than the measured ones.", "threshold_shift_of_all_cells_V": {"mean": -0.322, "standard_error": 0.081, "cells": 128, "mean_from_the_stack_with_no_layer": -0.058}, "r2SCAN": {"vacuum_step_hafnia_less_silica_eV": -0.558, "slab_gap_eV": 2.979, "highest_filled_state_shares": {"O": 0.96, "Si": 0.0, "Hf": 0.04, "Nd": 0.0, "W": 0.0}, "lowest_empty_state_shares": {"O": 0.39, "Si": 0.0, "Hf": 0.06, "Nd": 0.01, "W": 0.54}, "threshold_shift_V": -1.03, "largest_force_left_eV_per_angstrom": 0.082, "dopants": {"Nd": {"effective_coordination_number": 5.77, "oxygen_bond_angstrom": 2.377, "share_of_its_oxygens_on_Si": 0.05, "share_of_its_oxygens_on_Hf": 0.7}, "W": {"effective_coordination_number": 4.69, "oxygen_bond_angstrom": 1.841, "share_of_its_oxygens_on_Si": 0.15, "share_of_its_oxygens_on_Hf": 0.6}}, "Si_O_Si_bridges": 46, "oxygens_on_one_Si": 4, "O_O_bonds": 0}, "structure_from_the_learned_potentials": {"cell_angstrom": [10.5, 10.5, 30.0], "elements": "O Si O O Si O O O O O O O Si Si O O Si Si O O Si O O O O O O Si Si O Si Si O Si Si Si O Si O O O Si Si O O O O O Si Si O O Si Si O O O O O O Si O O O O Si O O O O Si O O O O Hf O O Hf O O O O O O O Hf O O O O O O Hf O O O O Hf O O O Hf Hf O O Hf Hf O O O O O O O O Hf O Hf O Hf Hf O Hf O Hf O Hf O Hf Hf O Hf O O Hf O Hf Hf O O Hf O Hf Nd W O O O O O O W O Nd O O O W Nd O Nd O O W O O O O O", "tags": "11101010001001110000010010011111101100010101111100010010000101001011001012222211221111222121212211221211112221111112122212222121211121212221121111111111111111111111111111", "positions_angstrom": [[2.238, 5.084, 10.319], [0.57, 8.292, 10.865], [10.204, 1.353, 10.708], [10.174, 3.996, 5.168], [6.137, 1.495, 11.728], [6.128, 1.006, 5.646], [5.713, 1.532, 10.159], [4.032, 7.667, 8.27], [0.287, 7.834, 7.484], [8.171, 8.088, 7.834], [5.557, 0.092, 12.293], [9.475, 1.37, 5.56], [5.433, 10.312, 6.54], [3.031, 3.96, 9.423], [10.11, 8.891, 9.712], [8.332, 9.616, 11.25], [9.619, 8.668, 8.234], [2.504, 10.096, 6.802], [2.319, 4.42, 5.547], [2.261, 8.677, 6.0], [0.765, 8.012, 5.94], [7.417, 7.236, 10.02], [1.303, 0.606, 6.429], [10.314, 9.224, 5.329], [8.494, 7.408, 15.908], [5.412, 8.695, 6.223], [7.575, 3.194, 5.47], [1.9, 4.711, 11.901], [4.434, 9.443, 12.072], [4.444, 3.892, 10.274], [6.014, 6.848, 12.935], [8.697, 0.689, 10.808], [10.137, 3.906, 9.718], [4.936, 7.294, 6.965], [4.743, 4.13, 11.863], [0.55, 2.742, 10.419], [6.409, 2.52, 7.772], [6.594, 1.3, 8.834], [6.242, 6.45, 7.412], [1.975, 2.665, 9.536], [8.523, 5.543, 8.392], [8.279, 7.96, 11.246], [10.264, 0.127, 6.213], [8.088, 1.001, 9.341], [0.99, 3.341, 11.863], [4.951, 8.016, 12.657], [5.64, 5.465, 12.186], [7.502, 7.401, 12.578], [9.132, 2.937, 5.877], [0.816, 5.0, 5.8], [6.099, 10.469, 8.023], [1.923, 7.817, 10.082], [6.217, 2.586, 6.147], [9.75, 4.507, 8.266], [1.173, 5.865, 12.675], [9.269, 3.171, 7.481], [0.504, 5.069, 7.398], [4.152, 6.164, 6.089], [0.719, 6.55, 5.236], [4.068, 9.224, 10.502], [3.755, 4.588, 6.32], [3.325, 4.292, 12.627], [2.544, 9.824, 8.394], [3.454, 4.271, 7.883], [9.826, 7.397, 11.542], [7.463, 6.754, 8.405], [5.519, 2.818, 12.432], [7.763, 1.52, 11.873], [3.888, 0.28, 6.4], [4.923, 3.544, 5.821], [3.145, 8.606, 9.304], [9.679, 10.195, 7.676], [9.123, 0.761, 21.148], [2.714, 2.417, 22.812], [10.488, 2.409, 23.006], [4.118, 7.658, 23.302], [2.746, 0.66, 24.763], [7.997, 0.661, 24.763], [10.371, 0.675, 19.437], [1.148, 9.531, 19.138], [10.482, 5.905, 23.011], [7.992, 4.16, 24.777], [1.253, 2.15, 19.031], [1.394, 4.226, 20.647], [0.383, 0.316, 17.286], [2.187, 10.452, 15.376], [9.364, 4.156, 23.302], [2.742, 4.157, 24.772], [0.307, 0.654, 24.821], [1.14, 8.109, 16.886], [2.705, 5.903, 22.815], [6.591, 7.392, 20.353], [7.955, 5.903, 22.816], [7.829, 2.334, 20.662], [7.964, 2.419, 22.816], [10.488, 9.404, 23.003], [6.588, 0.646, 20.861], [3.878, 7.694, 21.086], [1.455, 2.408, 24.394], [7.994, 7.656, 24.767], [3.303, 4.889, 16.877], [5.553, 7.663, 24.832], [10.5, 1.475, 15.777], [2.292, 9.305, 20.827], [6.324, 2.28, 18.984], [8.99, 4.096, 21.189], [4.118, 4.16, 23.301], [6.706, 2.411, 24.399], [5.234, 9.408, 23.01], [3.555, 7.757, 17.452], [4.272, 5.784, 19.408], [8.98, 2.288, 18.974], [8.907, 5.737, 18.952], [0.573, 5.631, 16.556], [5.839, 4.485, 17.907], [0.303, 7.657, 24.827], [7.181, 2.912, 17.136], [5.558, 0.66, 24.824], [9.37, 7.654, 23.299], [5.55, 4.16, 24.83], [7.614, 9.343, 20.602], [4.123, 0.661, 23.298], [2.742, 7.656, 24.769], [6.702, 5.909, 24.402], [5.239, 2.412, 23.009], [4.987, 0.64, 19.39], [5.231, 5.911, 23.016], [4.926, 7.824, 19.189], [2.712, 9.407, 22.814], [2.469, 5.941, 20.668], [8.007, 5.899, 20.71], [3.915, 4.082, 21.175], [1.454, 9.404, 24.394], [9.011, 7.642, 21.138], [7.964, 9.407, 22.814], [2.376, 2.423, 20.708], [0.3, 4.155, 24.828], [9.374, 0.656, 23.296], [6.704, 9.408, 24.396], [1.273, 0.648, 21.038], [3.831, 0.634, 17.561], [1.45, 5.904, 24.398], [6.515, 4.239, 20.619], [2.304, 9.672, 17.441], [0.175, 4.11, 18.459], [2.341, 6.401, 16.774], [1.289, 7.571, 20.881], [3.601, 9.428, 19.28], [8.929, 9.61, 19.163], [1.68, 6.095, 18.758], [8.724, 2.136, 16.155], [7.767, 4.783, 16.256], [1.441, 10.041, 13.703], [0.987, 9.427, 11.913], [10.222, 7.672, 18.73], [6.213, 7.114, 17.506], [3.867, 0.817, 21.064], [0.351, 8.819, 14.334], [7.073, 6.429, 16.138], [3.515, 2.548, 16.397], [6.089, 6.563, 14.573], [0.081, 6.531, 14.472], [2.408, 6.725, 15.03], [6.107, 9.49, 19.06], [5.075, 4.11, 19.491], [5.759, 2.392, 16.046], [3.204, 9.936, 12.996], [3.844, 2.757, 19.08], [0.431, 1.017, 13.738], [1.148, 2.91, 16.205]]}, "structure_after_r2SCAN": {"cell_angstrom": [10.5, 10.5, 30.0], "elements": "O Si O O Si O O O O O O O Si Si O O Si Si O O Si O O O O O O Si Si O Si Si O Si Si Si O Si O O O Si Si O O O O O Si Si O O Si Si O O O O O O Si O O O O Si O O O O Si O O O O Hf O O Hf O O O O O O O Hf O O O O O O Hf O O O O Hf O O O Hf Hf O O Hf Hf O O O O O O O O Hf O Hf O Hf Hf O Hf O Hf O Hf O Hf Hf O Hf O O Hf O Hf Hf O O Hf O Hf Nd W O O O O O O W O Nd O O O W Nd O Nd O O W O O O O O", "tags": "11101010001001110000010010011111101100010101111100010010000101001011001012222211221111222121212211221211112221111112122212222121211121212221121111111111111111111111111111", "positions_angstrom": [[2.227, 5.076, 10.286], [0.552, 8.228, 10.831], [10.187, 1.358, 10.715], [10.174, 3.996, 5.168], [6.108, 1.452, 11.725], [6.128, 1.006, 5.646], [5.704, 1.503, 10.151], [4.032, 7.667, 8.27], [0.287, 7.834, 7.484], [8.171, 8.088, 7.834], [5.564, 0.026, 12.265], [9.475, 1.37, 5.56], [5.433, 10.312, 6.54], [3.003, 3.934, 9.408], [10.127, 8.909, 9.697], [8.316, 9.607, 11.216], [9.619, 8.668, 8.234], [2.504, 10.096, 6.802], [2.319, 4.42, 5.547], [2.261, 8.677, 6.0], [0.765, 8.012, 5.94], [7.374, 7.235, 10.002], [1.303, 0.606, 6.429], [10.314, 9.224, 5.329], [8.469, 7.239, 15.663], [5.412, 8.695, 6.223], [7.575, 3.194, 5.47], [1.879, 4.74, 11.874], [4.421, 9.396, 12.052], [4.407, 3.821, 10.25], [5.971, 6.786, 12.87], [8.684, 0.689, 10.804], [10.12, 3.913, 9.721], [4.936, 7.294, 6.965], [4.718, 4.095, 11.828], [0.535, 2.742, 10.416], [6.409, 2.52, 7.772], [6.594, 1.3, 8.834], [6.242, 6.45, 7.412], [1.938, 2.652, 9.504], [8.523, 5.543, 8.392], [8.239, 7.953, 11.227], [10.264, 0.127, 6.213], [8.091, 1.019, 9.332], [0.999, 3.348, 11.847], [4.891, 7.947, 12.619], [5.657, 5.417, 12.066], [7.442, 7.397, 12.542], [9.132, 2.937, 5.877], [0.816, 5.0, 5.8], [6.099, 10.469, 8.023], [1.904, 7.769, 10.033], [6.217, 2.586, 6.147], [9.75, 4.507, 8.266], [1.116, 5.902, 12.599], [9.269, 3.171, 7.481], [0.504, 5.069, 7.398], [4.152, 6.164, 6.089], [0.719, 6.55, 5.236], [4.055, 9.195, 10.483], [3.755, 4.588, 6.32], [3.312, 4.34, 12.592], [2.544, 9.824, 8.394], [3.454, 4.271, 7.883], [9.773, 7.358, 11.467], [7.463, 6.754, 8.405], [5.457, 2.767, 12.417], [7.734, 1.504, 11.865], [3.888, 0.28, 6.4], [4.923, 3.544, 5.821], [3.126, 8.588, 9.296], [9.679, 10.195, 7.676], [9.063, 0.655, 20.999], [2.646, 2.31, 22.676], [10.42, 2.302, 22.871], [4.05, 7.552, 23.166], [2.678, 0.553, 24.627], [7.93, 0.554, 24.627], [10.33, 0.59, 19.287], [1.14, 9.465, 19.015], [10.414, 5.798, 22.875], [7.924, 4.053, 24.642], [1.232, 2.048, 18.887], [1.35, 4.128, 20.494], [0.322, 0.211, 17.164], [2.161, 10.41, 15.309], [9.297, 4.049, 23.166], [2.674, 4.05, 24.637], [0.239, 0.547, 24.686], [1.071, 7.97, 16.801], [2.637, 5.796, 22.679], [6.568, 7.272, 20.222], [7.887, 5.796, 22.681], [7.798, 2.241, 20.519], [7.897, 2.312, 22.681], [10.42, 9.297, 22.867], [6.542, 0.542, 20.719], [3.842, 7.575, 20.96], [1.388, 2.301, 24.258], [7.927, 7.55, 24.632], [3.252, 4.738, 16.777], [5.485, 7.556, 24.696], [10.447, 1.383, 15.668], [2.285, 9.243, 20.691], [6.279, 2.18, 18.847], [8.934, 3.982, 21.058], [4.05, 4.053, 23.166], [6.639, 2.304, 24.263], [5.166, 9.301, 22.874], [3.521, 7.625, 17.342], [4.241, 5.678, 19.274], [8.96, 2.223, 18.829], [8.946, 5.649, 18.838], [0.57, 5.489, 16.412], [5.799, 4.4, 17.754], [0.235, 7.55, 24.691], [7.108, 2.786, 16.97], [5.49, 0.553, 24.689], [9.302, 7.548, 23.163], [5.483, 4.053, 24.695], [7.596, 9.243, 20.46], [4.056, 0.555, 23.162], [2.675, 7.549, 24.634], [6.634, 5.802, 24.266], [5.171, 2.305, 22.873], [4.961, 0.511, 19.27], [5.163, 5.804, 22.88], [4.918, 7.71, 19.061], [2.644, 9.3, 22.678], [2.445, 5.834, 20.538], [7.985, 5.794, 20.569], [3.877, 3.967, 21.025], [1.386, 9.297, 24.258], [8.985, 7.537, 20.999], [7.896, 9.3, 22.679], [2.32, 2.324, 20.568], [0.232, 4.048, 24.692], [9.307, 0.549, 23.161], [6.637, 9.301, 24.26], [1.213, 0.563, 20.914], [3.799, 0.487, 17.458], [1.383, 5.797, 24.262], [6.478, 4.148, 20.459], [2.251, 9.545, 17.316], [0.166, 4.018, 18.325], [2.324, 6.266, 16.681], [1.267, 7.485, 20.716], [3.599, 9.299, 19.157], [8.923, 9.484, 19.035], [1.639, 5.97, 18.63], [8.653, 1.997, 15.997], [7.742, 4.643, 16.131], [1.423, 10.026, 13.63], [0.984, 9.356, 11.874], [10.275, 7.566, 18.769], [6.244, 7.026, 17.389], [3.8, 0.682, 20.924], [0.285, 8.855, 14.291], [7.052, 6.29, 16.013], [3.43, 2.41, 16.39], [6.015, 6.41, 14.483], [0.122, 6.593, 14.478], [2.42, 6.672, 14.949], [6.096, 9.374, 18.936], [5.042, 4.006, 19.334], [5.67, 2.3, 15.901], [3.197, 9.932, 12.951], [3.813, 2.645, 18.929], [0.456, 1.023, 13.615], [1.086, 2.802, 16.158]]}, "notes_on_the_results": {"known_limit": "Where our DFT code holds a lanthanide's 4f shell in the core, it uses pslibrary's PAW files with an added f projector. That projector was set by agreement with VASP, so a repeat in VASP isn't wholly independent. "}, "run_times": ["melt and quench of 2 cells with the learned potential PET-MAD, 64 runs (170 atoms): 2,180 to 5,684 s each on 4 vCPUs (AMD EPYC, Intel Xeon).", "r²SCAN relaxation in our DFT code, 128 runs (170 atoms): 143 to 1,262 s each on 16 vCPUs (AMD EPYC, Intel Xeon).", "HSE06 single point in our DFT code, 4 runs (170 atoms): 430 to 771 s each on 16 vCPUs (AMD EPYC, Intel Xeon)."]}